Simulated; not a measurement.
{"formula": "Sr2TaO3N", "space_group": "Cmcm", "property": "pair of antisites", "of": {"defect": "Sr and Ta on each other's sites", "charge": 0}, "method": {"name": "r²SCAN supercell, relaxed in a fixed cell", "program": "dft", "known_error": "It wasn't checked against measurement; in our tests larger cells changed it by up to 0.52 eV, and may change it by more where the two atoms aren't neighbours or leave their sites."}, "notes": ["Two nearby atoms of unlike elements, from among Sr and Ta, were exchanged in a supercell of 84 atoms that repeats every 11.4 Å, and all atoms were relaxed in the fixed cell.", "Only the neutral defect was calculated, though in a crystal with a gap a charged one may cost less.", "The values leave out spin–orbit coupling.", "The remaining notes are on the crystal's structure and ground state.", "The gap in r²SCAN is typically 20 to 30% too narrow, by our tests."], "structure": {"cell": {"a": 12.502, "b": 5.778, "c": 5.718}, "sites": [["Sr", "8g", 0.1444, 0.2299, 0.25], ["Ta", "4c", 0, 0.7319, 0.25], ["O", "4a", 0, 0, 0], ["O", "8g", 0.1604, 0.775, 0.25], ["N", "4b", 0, 0.5, 0]], "relaxed_in": "r²SCAN", "starting_structure": "a calculated one from the Open Quantum Materials Database"}, "values": {"energy_to_exchange_two_nearby_atoms_eV": 5.52}, "ground_state": {"method": "r²SCAN", "program": "dft", "energy_above_hull_meV_per_atom": 0, "magnetic_order": "none"}, "notes_on_the_results": {"notes": ["The cheapest pair is Sr–Ta (3.42 Å), whose exchange takes 5.52 eV.", "The mean distance to the atoms that were nearest to each site goes from 2.60 to 2.18 Å with Ta on Sr's site (4 O, which end at 1.90 to 2.31 Å) and from 2.03 to 2.37 Å with Sr on Ta's site (4 O and 2 N). The distances that shorten by 0.4 Å or more, to under 3.6 Å, are 1 O–Ta from 2.45 to 1.90 Å, 2 N–Ta from 2.78 to 1.95 Å, 2 O–Sr from 2.87 to 2.42 Å, 1 O–Ta from 2.64 to 2.22 Å, 1 O–Sr from 3.16 to 2.70 Å, 2 N–O from 4.66 to 2.97 Å and 4 more, which may include new bonds. In all, 4 O and 2 N move by 0.6 to 1.2 Å.", "The crystal's gap in r²SCAN is 1.39 eV, and the swap leaves no level deep in it, and no free electrons or holes.", "One Sr lies 6.7 Å away, about as far as the supercell reaches, yet its bond to one O, which is 4.6 Å from the defect, goes from 2.87 to 3.05 Å. So the distortion may be that of the defect and its copies together, and a lone one's may differ. A learned potential (PET-OMat) gave DFT its first guesses. It finds the crystal itself ready to distort, which may be its own error, so it didn't look for other minima, and one may be lower. Also relaxed: Sr–Ta (3.39 Å), 0.04 eV higher."]}, "run_times": {"this_property": ["The learned potential PET-OMat, relaxations of a supercell with an antisite pair (84 atoms, 2 defect positions): 1.7 min on 16 vCPUs (AMD EPYC).", "r²SCAN relaxation in a fixed cell, 3 runs (84 atoms, 8 k-points): from 51 s (6 steps) to 1.8 min (7 steps) on 16 vCPUs (Intel Xeon), summing to 3.9 min.", "r²SCAN single point, 6 runs (84 atoms): from 45 s (8 k-points, spin-polarised) to 2.4 min (16 k-points) on 16 vCPUs (Intel Xeon), summing to 7.3 min.", "r²SCAN single point, 2 runs (14 atoms): 9 s (48 k-points) and 21 s (96 k-points) on 4 vCPUs (Intel Xeon).", "Together these used 3.5 vCPU-hours.", "Its runs, timed or not, include those on the perfect crystal."]}}